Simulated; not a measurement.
{"formula": "La2Pt4SnGe3", "space_group": "P-4m2", "property": "Mössbauer parameters", "of": {"nucleus": "119Sn"}, "method": {"name": "r²SCAN", "program": "dft", "known_error": "In our tests its isomer shifts missed 27 measured ones by 0.12 mm/s on average, and its splittings were typically a quarter off, and too large for tin(II)."}, "notes": ["The parameters are for atoms at rest. Velocities are for the γ ray of 23.87 keV. The splitting has the sign of eQVzz, for the excited level's tabulated quadrupole moment Q of −132 mb (Stone, IAEA, INDC(NDS)-0833, 2021).", "The isomer shift is against CaSnO₃ or SnO₂, from the density at the nucleus by a straight line that is fitted to the measured shifts of 27 sites. How well it ranks similar crystals hasn't been tested.", "Spin–orbit coupling is left out, which can move the gradients at and beside Pt and Sn. In our tests it moved some heavy elements' by next to nothing, and Bi's in Bi₂Se₃ by over half."], "values": {"sites": {"Sn": {"isomer_shift_mm_per_s": 1.67, "quadrupole_splitting_mm_per_s": 1.07, "Vzz_1e21_V_per_m2": -12.9, "asymmetry": 0, "Vzz_axis": "along c"}}}, "structure": {"cell": {"a": 4.435, "c": 10.312}, "sites": [["La", "2g", 0, 0.5, 0.2425], ["Pt", "1a", 0, 0, 0], ["Pt", "1b", 0.5, 0.5, 0], ["Pt", "2g", 0, 0.5, 0.6377], ["Sn", "1c", 0.5, 0.5, 0.5], ["Ge", "1d", 0, 0, 0.5], ["Ge", "2g", 0, 0.5, 0.8769]], "relaxed_in": "r²SCAN", "starting_structure": "a calculated one from the Alexandria database"}, "ground_state": {"method": "r²SCAN", "program": "dft", "energy_above_hull_meV_per_atom": 35, "magnetic_order": "none"}, "notes_on_the_results": {"notes": ["By Löwdin's projections, Sn's valence shell holds 1.36 s and 2.74 p electrons, of which the p orbital along the axis of Vzz holds 1.04 electrons, and the two across it 0.85 each on average. These counts move charge from anions to cations, so they compare only between sites with like neighbours, and to about 0.03 electron. In our tests an imbalance of under 0.2 electron followed the gradient poorly. In a few test crystals an s electron was worth about +3.6 mm/s of shift, and a p electron −0.4."]}, "run_times": {"this_property": ["r²SCAN single point with electric field gradients, 2 runs (10 atoms): 24 s (968 k-points) and 34 s (1,960 k-points) on 16 vCPUs (AMD EPYC).", "r²SCAN single point (10 atoms, 432 k-points): 49 s on 4 vCPUs (AMD EPYC).", "Together these used 19 vCPU-minutes."]}}